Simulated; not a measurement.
{"formula": "ZnIn8", "space_group": "I4/mmm", "property": "relaxed structure and formation energy", "method": {"name": "r²SCAN", "program": "dft", "known_error": "On alloys and other crystals with few anions or none in our tests, it missed measured formation enthalpies by 0.05 eV per atom and volumes by 1.5% on average. Its competing phases and elements may have used any of our builds. Put on one zero, their energies agreed within 0.13 meV per atom in nine of ten, but about one magnetic run in fifty ended in another state."}, "notes": ["A learned potential took the relaxation's first steps, and DFT finished it. No distortion of lower symmetry was looked for, except any that an order of spins or orbitals brings, so the crystal may be unstable against one.", "The hull is built from a list of measured and predicted phases of these elements, in the same method. Most of those were relaxed by a learned potential and then loosely by DFT, which in a few left the potential's cell as it was.", "The states at the Fermi level are averaged over about 0.1 eV.", "A label such as In1 counts that element's sites, in the structure's order.", "The formation energy is relative to hcp Zn and tetragonal In."], "structure": {"cell": {"a": 9.841, "c": 4.637}, "sites": [["Zn", "2a", 0, 0, 0], ["In", "8h", 0.3387, 0.3387, 0], ["In", "8i", 0.326, 0, 0]], "relaxed_in": "r²SCAN", "before_relaxation": {"source": "a calculated one from the Alexandria database", "space_group": "I4/mmm", "cell": {"a": 10.226, "c": 4.46}, "sites": [["Zn", "2a", 0, 0, 0], ["In", "8h", 0.3395, 0.3395, 0], ["In", "8i", 0.3293, 0, 0]]}}, "values": {"formation_energy_eV_per_atom": 0.045, "energy_above_hull_meV_per_atom": 63, "cohesive_energy_eV_per_atom": 2.25, "band_gap_eV": 0.0, "states_at_fermi_level_per_eV_per_atom": 0.34, "unenhanced_sommerfeld_coefficient_mJ_per_K2_per_mol_of_atoms": 0.79, "density_g_per_cm3": 7.28, "volume_Å3_per_atom": 24.95, "magnetic_order": "none", "dimensions_of_bonding": 3, "is_polar": false, "nearest_neighbours_Å": {"In–In": 3.18, "Zn–In": 3.21}, "neighbours": {"Zn": "12 In (4 at 3.21 and 8 at 3.23 Å) [cuboctahedron]", "In1": "10 In at 3.18 to 3.39 Å and 2 Zn at 3.23 Å [cuboctahedron]", "In2": "1 Zn at 3.21 Å and 11 In at 3.24 to 3.43 Å [cuboctahedron]"}, "lowest_mixture_of_other_formulas": [{"formula": "In", "space_group": "Cmce", "share_of_atoms": 0.889, "formation_energy_eV_per_atom": -0.019, "lies_below_the_elements_reference": true, "structure_is_by_analogy": true}, {"formula": "Zn", "share_of_atoms": 0.111}], "energy_above_that_mixture_meV_per_atom": 63}, "notes_on_the_results": {"notes": ["Another structure of this formula, one from Alexandria in space group I4/mmm too, with much the same sites, lies 6 meV per atom above the crystal.", "No moments survive from a start with parallel spins."]}, "run_times": {"relaxation_and_ground_state": ["The learned potential PET-MAD, first guess at the structure, which DFT may not use (9 atoms): 11 s on 4 vCPUs (AMD EPYC).", "r²SCAN single point, 3 runs (9 atoms): from 6 s (160 k-points, light settings) to 9 s (160 k-points, spin-polarised, light settings) on 4 vCPUs (AMD EPYC), summing to 22 s.", "r²SCAN relaxation (9 atoms, 160 k-points, 15 steps): 31 s on 4 vCPUs (AMD EPYC).", "r²SCAN relaxation (9 atoms, 375 k-points, 7 steps): 6 s on 16 vCPUs (AMD EPYC).", "r²SCAN single point with band energies (9 atoms, 192 k-points, bands at 129 k-points): 6 s on 16 vCPUs (AMD EPYC).", "Together these used 7.5 vCPU-minutes."]}}